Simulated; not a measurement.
{"step": "Rh(CH3)(CO)2* → Rh(CO)2* + CH3*", "face": "Rh(211)", "about": "Part of a network of reactions for the thermal atomic layer deposition of Rh on itself. The slab was cut from the crystal at rev-vdW-DF2's lattice (a = 3.811 Å), and is 8.4 Å thick, with its lowest 50% of atoms held. It has (111) terraces three atoms wide, between (100) steps. In rev-vdW-DF2's tests of this slab with Cl, CO and an adatom, a finer k-mesh than the energies' moved an energy of adsorption by up to 0.02 eV (1.3%), a wider cell (where the site was the same) by 0.006 eV (0.4%), and more held layers by 0.03 eV (1.7%), where the percentages are of those energies' mean size. The clean slab has no moment in rev-vdW-DF2, but r²SCAN+rVV10 has a magnetic state that is 2 meV an atom lower, which isn't used.", "method": "Plane-wave PAW DFT in our DFT code. rev-vdW-DF2 made the structures and vibrations, from starts that learned potentials proposed, and r²SCAN+rVV10, optB88-vdW and RPBE are single points on those structures. optB88-vdW is close kin to rev-vdW-DF2, so their agreement shows little, and RPBE has no dispersion, so it binds large fragments too weakly. A star marks what is adsorbed. Each fragment is alone in its cell on a clean face, where a film that grows is crowded and rough. Energies are electronic, with no zero-point energy unless they say so. The slab is Rh72, with its lowest 36 atoms held, in a cell of 1.07 nm² by 25 Å, with a dipole correction. Its k-mesh is 2×2 shifted for structures and 3×3 for energies, which are extrapolated from a Gaussian smearing of 0.2 eV. Each energy had a search for lower electronic states. rev-vdW-DF2's also tested for a magnet, and the other methods have spin only where it found one. Wavenumbers are with the slab held still, so by the reduced mass the stretch of a bond to one of its atoms is too low, by up to about half where that atom is much the lighter. Reactants and products are each at their lowest found, and apart, from runs that aren't among those timed here. Atoms count as bonded within 1.22 times the sum of their covalent radii plus 0.1 Å, and hollows of different stacking aren't told apart.", "search": "The learned potential PET-MAD began 18 scans and 40 guesses with the bonds half made, and refined the lowest, which it also tried at 24 other places. Another learned potential climbed from 32 copies of the lowest tops. DFT tried 1 of the lowest paths, and a lower one may exist. Moves between sites and conformers are taken to be faster than the step. One calculator jumped between all these structures, which is the likely cause of any warning on its trajectory's energy.", "known_errors": ["Against 15 barriers of small molecules on Ru, Rh, Ir and NiAl, derived from measurements (three are those of functionals that match molecular beams, one of them RPBE), the mean absolute error was 0.41 eV (46% of the mean size) in rev-vdW-DF2, 0.50 (55%) in r²SCAN+rVV10, 0.35 (39%) in optB88-vdW and 0.16 (18%) in RPBE. On average rev-vdW-DF2 put the 7 from the gas 0.56 eV (77%) too low, the 5 splittings on the surface 0.29 eV (31%) too low and the 3 recombinations 0.28 eV (22%) too high. In rev-vdW-DF2, 29 differences between them of over 0.2 eV (0.87 on average) were 58% off, and 86% had the right sign. So rev-vdW-DF2 missed our pass mark (0.2 eV and 25%, with differences under 50% off and 85% right in sign). RPBE met it. Trends between faces are barely tested. No measured case had a halogen, a precursor or a large ligand, or was on Mo or a silicide.", "In all 26 whole reactions that were checked against tabulated enthalpies (of metal halides, carbonyls and RuO₄), all four methods put the way from the gaseous precursor to the film too far uphill, by a mean 1.6 to 1.9 eV a molecule (47% to 57% of the mean size). Their spread doesn't show this error, and how it's shared among the steps is unknown.", "A random 162 steps were searched again on PET-MAD alone, about three times as hard and from another seed. In rev-vdW-DF2 its top was over 0.1 eV lower (about 14% of a typical barrier) in 24, and that much higher in 11. Only 10 of the lower ones were converged saddles that lead to the products, and those were at most 0.5 eV lower.", "As a test of the program alone, VASP made r²SCAN+rVV10 single points on the same structures for 1099 steps of smaller fragments without spin. Its barriers differed from our DFT code's by a mean 0.004 eV (0.6% of their mean size), and by at most 0.03."], "outcome": "The top is a saddle that was converged on DFT's forces, with a negative curvature along its mode. DFT relaxations from its two sides gave the structures before and after it. Those could stop at 0.05 eV/Å, so either may be a shelf and no true minimum.", "top_above_the_reactants_eV": {"rev-vdW-DF2": 0.04, "r²SCAN+rVV10": 0.04, "optB88-vdW": 0.03, "RPBE": 0.03, "range": "0.01 eV, of values near zero (0.01 eV without RPBE)"}, "reaction_energy_eV": {"rev-vdW-DF2": -0.29, "r²SCAN+rVV10": -0.3, "optB88-vdW": -0.26, "RPBE": -0.39, "range": "0.13 eV, 42% of their mean size (0.04 eV without RPBE)", "signs": "agree"}, "rates": {"about": "By transition-state theory, at kT/h over the highest in free energy of the top and the two sides, with no tunnelling, diffusion or count of equivalent paths. Where two fragments meet, a constant is per site, and is to be multiplied by both coverages. The adsorbate's atoms vibrate harmonically on a rigid slab, with imaginary modes and those under 50 cm⁻¹ raised to that, which understates the entropy of what is loosely bound.", "°C": [200, 300, 400], "forward": {"rev-vdW-DF2_zero_point_change_to_the_top_eV": -0.03, "rev-vdW-DF2_prefactor_over_the_top_at_300_°C_per_s": "5.7e+12", "log10_rate_constant_per_s": {"rev-vdW-DF2": [12.6, 12.7, 12.7], "r²SCAN+rVV10": [12.6, 12.7, 12.7], "optB88-vdW": [12.7, 12.8, 12.8], "RPBE": [12.7, 12.7, 12.8], "range": [0.1, 0.1, 0.1], "range_without_RPBE": [0.1, 0.1, 0.1]}}, "backward": {"rev-vdW-DF2_zero_point_change_to_the_top_eV": -0.01, "rev-vdW-DF2_prefactor_over_the_top_at_300_°C_per_s": "6.9e+12", "log10_rate_constant_per_s": {"rev-vdW-DF2": [9.5, 10.1, 10.5], "r²SCAN+rVV10": [9.3, 10.0, 10.4], "optB88-vdW": [9.8, 10.4, 10.8], "RPBE": [8.5, 9.2, 9.8], "range": [1.3, 1.2, 1.0], "range_without_RPBE": [0.5, 0.4, 0.4]}}}, "in_rev-vdW-DF2": {"apart": {"Rh(CH3)(CO)2*": "Rh to 5 Rh; C to 1 Rh (×3)", "Rh(CO)2*": "Rh to 5 Rh; C to 2 Rh; C to 1 Rh", "CH3*": "C to 2 Rh; H to 1 Rh"}, "along_the_path": {"before": {"eV_against_the_top_on_the_structures_mesh": -0.04, "parting_Rh1–C2_Å": 2.37, "bonded": "Rh to 5 Rh; C to 1 Rh (×3)"}, "top": {"eV_against_the_top_on_the_structures_mesh": 0.0, "parting_Rh1–C2_Å": 2.68, "bonded": "Rh to 5 Rh; C to 1 Rh (×3)"}, "after": {"eV_against_the_top_on_the_structures_mesh": -0.14, "parting_Rh1–C2_Å": 3.48, "bonded": "Rh to 5 Rh; C to 2 Rh; H to 1 Rh; C to 1 Rh (×2)"}}, "at_the_top": {"bonds_to_the_slab_Å": {"Rh1–Rh(s)": [2.65, 2.65, 2.66, 2.67, 2.7], "C2–Rh(s)": [2.07], "C6–Rh(s)": [2.02], "C8–Rh(s)": [2.02]}, "own_bonds_Å": {"C2–H3": 1.1, "C2–H4": 1.12, "C2–H5": 1.13, "Rh1–C6": 2.01, "C6–O7": 1.18, "Rh1–C8": 1.99, "C8–O9": 1.18}, "bader_charge_e": -0.4, "bader_charges_e": {"Rh1": 0.26, "C2": -0.21, "H3": 0.05, "H4": 0.01, "H5": 0.0, "C6": 0.82, "O7": -1.09, "C8": 0.83, "O9": -1.07}, "work_function_eV": {"clean": 5.15, "with_it": 5.44}, "d_band_centre_of_the_bonded_atoms_when_clean_eV": -1.76, "largest_move_of_a_slab_atom_Å": 0.21, "wavenumbers_cm-1": "120i 27 38 91 108 123 148 192 200 244 290 342 366 374 382 409 450 606 629 1173 1301 1318 1798 1823 2642 2684 3001", "structure_Å": "Rh1 0.00 0.00 0.84; C2 0.70 -2.39 1.84; H3 0.05 -2.84 2.59; H4 1.70 -2.90 1.83; H5 0.98 -1.34 2.17; C6 1.08 1.57 1.47; O7 1.40 2.06 2.49; C8 -1.79 0.27 1.68; O9 -2.24 0.80 2.63; Rh(s) -1.03 0.98 -1.40; Rh(s) 1.10 -0.77 -1.45; Rh(s) 1.40 1.82 -0.51; Rh(s) -2.48 -0.75 0.09; Rh(s) -0.33 -2.53 0.05"}}, "run_times": ["a search for a fragment's poses with the learned potential PET-MAD (81 atoms): 991 s on 16 vCPUs (AMD EPYC).", "a search for a step's saddles with the learned potential PET-MAD (81 atoms): 1,669 s on 16 vCPUs (Intel Xeon).", "rev-vdW-DF2 search for a saddle and its ends in our DFT code, with the learned potential PET-MAD choosing the steps (81 atoms): 1,504 s on 16 vCPUs (Intel Xeon).", "rev-vdW-DF2 relaxation of a slab in our DFT code (72 atoms): 34 s on 16 vCPUs (AMD EPYC).", "rev-vdW-DF2 single point on a slab in our DFT code, with a search for lower electronic states, 3 runs (72 to 81 atoms): 25 to 1,073 s each on 16 vCPUs (AMD EPYC, Intel Xeon).", "r²SCAN+rVV10 single point on a slab in our DFT code, with a search for lower electronic states, 2 runs (72 to 81 atoms): 122 to 289 s each on 16 vCPUs (AMD EPYC, Intel Xeon).", "optB88-vdW single point on a slab in our DFT code, with a search for lower electronic states, 2 runs (72 to 81 atoms): 38 to 116 s each on 16 vCPUs (AMD EPYC, Intel Xeon).", "RPBE single point on a slab in our DFT code, with a search for lower electronic states, 2 runs (72 to 81 atoms): 29 to 91 s each on 16 vCPUs (AMD EPYC, Intel Xeon).", "searches for saddles and their ends with a learned potential, and not DFT (81 atoms): 30 s on one shared H100.", "rev-vdW-DF2 force constants of an adsorbate by finite differences in our DFT code, 2 runs (81 atoms): 419 to 1,055 s each on 16 vCPUs (AMD EPYC, Intel Xeon)."]}